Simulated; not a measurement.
{"formula": "Rb2TcBrCl5", "space_group": "I4mm", "property": "relaxed structure and formation energy", "method": {"name": "r²SCAN+rVV10", "program": "dft"}, "notes": ["A learned potential took the relaxation's first steps, and DFT finished it. No distortion of lower symmetry was looked for, except any that an order of spins or orbitals brings, so the crystal may be unstable against one.", "The hull is built from a list of measured and predicted phases of these elements, in the same method. Most of those were relaxed by a learned potential and then loosely by DFT, which in a few left the potential's cell as it was.", "In our tests the cohesive energies of 22 transition metals missed by 0.4 eV per atom on average, and a compound carries its elements' errors in proportion.", "The density takes Tc's mass number as 98.", "A label such as Cl1 counts that element's sites, in the structure's order.", "The formation energy is relative to bcc Rb, hcp Tc, solid Br₂ and Cl₂ molecules.", "Our list of phases has no other structure of this formula, so none was compared.", "Technetium has no stable isotope, so this crystal is radioactive.", "Its gap is called direct or indirect in the zone of the magnetic cell, which is twice as large as the crystal's primitive cell and folds its bands.", "Without a U, the gap in r²SCAN+rVV10 of a compound with moments on an open d shell can be several times too narrow.", "r²SCAN+rVV10 can choose the wrong magnetic order, or give one to a crystal that really has none."], "structure": {"cell": {"a": 7.058, "c": 9.954}, "sites": [["Rb", "4b", 0, 0.5, 0], ["Tc", "2a", 0, 0, 0.2509], ["Br", "2a", 0, 0, -0.0012], ["Cl", "2a", 0, 0, 0.4889], ["Cl", "8c", 0.2367, 0.2367, 0.2496]], "relaxed_in": "r²SCAN+rVV10", "before_relaxation": {"source": "a calculated one from the Alexandria database", "space_group": "I4mm", "cell": {"a": 7.351, "c": 10.303}, "sites": [["Rb", "4b", 0, 0.5, 0], ["Tc", "2a", 0, 0, 0.2503], ["Br", "2a", 0, 0, 0.0041], ["Cl", "2a", 0, 0, 0.4815], ["Cl", "8c", 0.2289, 0.2289, 0.2495]]}}, "values": {"formation_energy_eV_per_atom": -1.675, "energy_above_hull_meV_per_atom": 4, "cohesive_energy_eV_per_atom": 3.49, "band_gap_eV": 1.99, "gap_is_direct": false, "least_direct_gap_eV": 2.08, "density_g_per_cm3": 3.52, "volume_Å3_per_atom": 27.55, "magnetic_order": "antiferromagnetic", "kind_of_order_is_decided_in_this_method": true, "net_moment_μB_per_formula_unit": 0.0, "dimensions_of_bonding": 3, "is_polar": true, "nearest_neighbours_Å": {"Tc–Cl": 2.36, "Tc–Br": 2.51, "Rb–Cl": 3.52}, "neighbours": {"Rb": "10 Cl (4 at 3.52 and 6 at 3.53 Å) and 2 Br at 3.53 Å [RbCl₁₀Br₂ cuboctahedron]", "Tc": "5 Cl (4 at 2.36 and 1 at 2.37 Å) and 1 Br at 2.51 Å [TcCl₅Br octahedron]", "Br": "1 Tc at 2.51 Å and 4 Rb at 3.53 Å", "Cl1": "1 Tc at 2.37 Å and 4 Rb at 3.53 Å", "Cl2": "1 Tc at 2.36 Å and 4 Rb (2 at 3.52 and 2 at 3.53 Å)"}, "lowest_mixture_of_other_formulas": [{"formula": "Rb2TcCl6", "space_group": "Fm-3m", "share_of_atoms": 0.833, "formation_energy_eV_per_atom": -1.752, "structure_is_from": "the Materials Project"}, {"formula": "Rb2TcBr6", "space_group": "Fm-3m", "share_of_atoms": 0.167, "formation_energy_eV_per_atom": -1.314, "structure_is_by_analogy": true}], "energy_above_that_mixture_meV_per_atom": 4}, "notes_on_the_results": {"on_the_method": {"known_error": "On compounds with a large volume per atom in our tests, it missed measured formation enthalpies by 0.06 eV per atom and volumes by 1.7% on average. Its competing phases and elements may have used any of our builds. Put on one zero, their energies agreed within 0.13 meV per atom in nine of ten, but about one magnetic run in fifty ended in another state."}}, "run_times": {"relaxation_and_ground_state": ["The learned potential PET-MAD, first guess at the structure, which DFT may not use (9 atoms): 16 s on 4 vCPUs (AMD EPYC).", "r²SCAN+rVV10 single point, 9 runs: from 6 s (9 atoms, 3×3×3 k-mesh, light settings) to 22 s (9 atoms, 192 k-points, spin-polarised) on 4 vCPUs (AMD EPYC), summing to 1.7 min.", "r²SCAN+rVV10 single point (18 atoms, 96 k-points, spin-polarised): 13 s on 16 vCPUs (AMD EPYC).", "r²SCAN+rVV10 relaxation (9 atoms, 75 k-points, spin-polarised, 5 steps): 12 s on 16 vCPUs (AMD EPYC).", "r²SCAN+rVV10 single point with band energies, 3 runs (18 atoms, 96 k-points, spin-polarised): from 17 s (bands at 13 k-points) to 20 s (bands at 6 k-points) on 16 vCPUs (AMD EPYC), summing to 57 s.", "Together these used 30 vCPU-minutes."]}}